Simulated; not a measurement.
{"formula": "Cd2ZnO3", "space_group": "Imm2", "property": "point defect", "of": {"defect": "Dy on Cd's site"}, "method": {"name": "HSE06 supercell at one k-point, with the atoms held where r²SCAN left them after a search in PBEsol, and corrected for its size, with the 4f electrons of Dy held in the core, as many as Dy³⁺ has", "program": "VASP 6.6.1, with our DFT code for the band gap and the permittivities, and pydefect 0.10.1 for the correction", "known_error": "This sort of defect wasn't checked systematically, but donors' levels deeper than 0.1 eV were 0.3 eV from measured ones on average, and anion vacancies' 0.5 eV; any level at which the 4f shell of Dy gains or loses an electron is missing, and so is any charge that needs one."}, "notes": ["A shallow level's depth isn't the hybrid's own, since the model takes its mass and permittivity from the study in r²SCAN.", "The remaining notes are on the crystal's structure and ground state.", "The gap of an oxide of Zn, Cd, In or tetravalent Sn in r²SCAN is often half the real one."], "caution": "Some of these results are doubtful; see the notes after them.", "structure": {"cell": {"a": 3.42, "b": 10.414, "c": 4.924}, "sites": [["Cd", "4d", 0, 0.3369, 0], ["Zn", "2a", 0, 0, 0.0044], ["O", "2b", 0, 0.5, 0.7157], ["O", "4d", 0, 0.1548, 0.7773]], "relaxed_in": "r²SCAN", "starting_structure": "a calculated one from the Alexandria database"}, "values": {"host_band_gap_eV": 1.26, "stable_charges": [1, 0], "further_charges_may_be_stable": true, "transition_levels": [{"charges": "+1/0", "above_valence_band_eV": 1.25, "below_conduction_band_eV": 0.01, "kind": "shallow donor"}]}, "ground_state": {"method": "r²SCAN", "program": "our DFT code", "energy_above_hull_meV_per_atom": 77, "magnetic_order": "none"}, "notes_on_the_results": {"notes": ["Charges from +1 to −1 were calculated, in a supercell of 54 atoms whose images lie 10.3 Å apart. There, at one mean-value k-point, away from Γ, VASP relaxed ten defect structures with PBEsol, and then, with r²SCAN, the best at each charge that the defect held. A relaxation stops, often at its first step in the second functional, once it is predicted to gain under 4 meV more in the first or 8 meV in the second, and that gain is counted. One that runs out of steps may have up to 50 meV left. The size correction (after Kumagai and Oba) uses a static permittivity of 11.1 to 11.8 by axis, from our DFT code's perturbation theory with r²SCAN. That functional gives this crystal a direct gap of only 0.23 eV, so the permittivity is a rough one, from a coarse k-mesh that avoids the points of high symmetry.", "VASP then ran HSE06 on two of the defect's structures and on the perfect cell, with the atoms held. Those are the states that were stable in r²SCAN or might become so, and the hybrid hasn't tested any other charge. The valence-band top is the perfect cell's highest level, moved by r²SCAN's step from its k-point to the true top, and the gap of 1.3 eV is HSE06's by our DFT code.", "As the Fermi level rises through the gap, the defect's charge goes from +1 to 0. (+1/0) is shallow: no deeper state of its electron was found, and a hydrogen-like model with a calculated band mass of 0.1 free-electron masses binds it by roughly 0.011 eV. No negative state was found to be stable in the gap.", "Counting from the valence-band top, the study from r²SCAN's energies, in the same gap, has (+1/0) shallow, about 0.011 eV from the conduction-band bottom by a hydrogen-like model.", "At a charge of +1, it has 4 O at 2.13 to 2.16 Å, where Cd had 4 O at 2.19 Å.", "In HSE06 some of the charge is in a band at a charge of 0, so that state is left out.", "The 4f electrons of Dy are held in the core, so any band edge, level or trapping that they would bring is left out. At a charge of −1 the extra electrons spread widely from each of the search's usual starting structures that settled in PBEsol, whose conduction band lies too low. So four distorted starting structures were relaxed again at a k-point where that band lies 0.87 eV higher. None gave a settled structure with those electrons localised in the gap. A DX centre isn't ruled out.", "These further numbers aren't settled. A state at a charge of 0 isn't counted, since some of the charge is in a band. If it is counted, then by HSE06's own states, at +1 and 0, (+1/0) lies 0.79 eV inside the conduction band. The energy of so spread an electron depends on the cell. At its one k-point, the perfect crystal's lowest empty level lies 1.12 eV above the conduction-band bottom, and the electron gains up to 0.17 eV by exchange with itself.", "With so narrow a gap in r²SCAN the bands are far from parabolic, so the band mass is rough, and so is a shallow level's depth. Only the nearest neighbours are listed, so longer bonds may be left out."]}, "run_times": {"this_property": ["Our DFT code, r²SCAN single point (6 atoms, 120 k-points): 5 s on 4 vCPUs (Intel Xeon 6975P-C).", "Our DFT code, HSE06 single point (6 atoms, 243 k-points): 35 s on 16 vCPUs (AMD EPYC).", "Our DFT code, r²SCAN single point with band energies (6 atoms, 243 k-points, bands at 4 k-points): 11 s on 4 vCPUs (Intel Xeon 6975P-C).", "Our DFT code, r²SCAN DFPT permittivity and Born charges with their ground state (6 atoms, 135 k-points): 6.2 min on 4 vCPUs (AMD EPYC 7R32).", "Our DFT code, r²SCAN DFPT Γ-point phonons with their ground state (6 atoms, 135 k-points): 12 min on 4 vCPUs (Intel Xeon 6975P-C).", "pydefect, finite-size charge corrections, 10 runs: 2 to 3 s each on 4 vCPUs (AMD EPYC), summing to 25 s.", "Its runs, timed or not, include those on the perfect crystal, and the semilocal search for the defect's structures."]}}